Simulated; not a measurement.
{"series": "Wet etching by Cl₂, as an oxidant, with 3 further water molecules: M(OH)₂(H₂O)–PH₂", "what_changes": "the element M", "about": "These values are gathered from the members' own records, and the series may have further members that aren't given here. A pair of members is compared in the methods that have both. The methods disagree on it if two put it in opposite orders, each by more than any stated margin, and it's otherwise too close to tell if one is within that margin. Signs are counted likewise. A percentage is null where the mean size is within the margin. Agreement between methods doesn't show that they're right.", "quantities": [{"quantity": "the free-energy barrier at 25 °C, in kJ/mol, as the largest rise from the separate reactants, their complex or an intermediate", "methods_and_checks": ["Each cluster is a free molecule, whose name gives the bond that breaks after a dash, or as atoms 1 and 2 of its SMILES, and one step's rate isn't a film's etch rate. The functionals' values are def2-TZVPD single points by PySCF 2.15.1, in SMD water unless another continuum is named, on B3LYP-D4's structures, which a learned potential proposed, and with B3LYP-D4's vibrations. Any CCSD(T) is Psi4 1.11's DLPNO, with MP2's correction to the basis limit and ωB97M-V's solvation. The separate reactants are the cluster alone, and the etchant with its waters, each at 1 mol/L but for water, which is pure. Every method's barrier is along the path whose top is the lowest found by ωB97M-V, though it may start from a minimum beside that path, and every method's highest free energy is on that same path, which needn't be the lowest by the other methods. These calculations missed their check against measurements. ωB97M-V's barriers are 13 kJ/mol (17%) off on average for molecules in water, and order 49 of 53 clearly different pairs rightly, but its differences are about as far off as the measured ones are large. Against films' etch rates it's 27 kJ/mol (30%) off for Si, Ge and their compounds, and 44 (54%) too low for metals' oxides. It orders only 24 of 35 clear pairs of films rightly, and wrongly makes nitride faster than silica in dilute HF, and Ge slower than Si in H₂O₂.", "A metal starts with at most four neighbours here, fewer than it has in many solids, and so may react far more easily than its film. Its levels include its uptake of water, which is taken to be fast, so they aren't like for like with a nonmetal's. It can take up only the case's own few waters, which it shares with any second metal, so it may still have too few.", "The products' complex is the lowest oxidised form that was found, which may lie further steps beyond the last saddle."], "members": [{"member": "Ga(OH)₂(H₂O)–PH₂", "note": "Oxidation in several steps. Its record lists a doubt.", "ωB97M-V": 0.5, "PBE0-D3(BJ)": 4.7, "LC-ωPBE-D3(BJ)": 6.4, "ωB97M-V in C-PCM": 1.1}, {"member": "In(OH)₂(H₂O)–PH₂", "note": "Oxidation in several steps. Its record lists a doubt.", "ωB97M-V": 3.7, "PBE0-D3(BJ)": 7.7, "r²SCAN-D4": 10.6, "LC-ωPBE-D3(BJ)": 8.1, "ωB97M-V in C-PCM": 8.6}]}, {"quantity": "the path's highest free energy above the separate reactants at 25 °C, in kJ/mol", "methods_and_checks": ["Each cluster is a free molecule, whose name gives the bond that breaks after a dash, or as atoms 1 and 2 of its SMILES, and one step's rate isn't a film's etch rate. The functionals' values are def2-TZVPD single points by PySCF 2.15.1, in SMD water unless another continuum is named, on B3LYP-D4's structures, which a learned potential proposed, and with B3LYP-D4's vibrations. Any CCSD(T) is Psi4 1.11's DLPNO, with MP2's correction to the basis limit and ωB97M-V's solvation. The separate reactants are the cluster alone, and the etchant with its waters, each at 1 mol/L but for water, which is pure. Every method's barrier is along the path whose top is the lowest found by ωB97M-V, though it may start from a minimum beside that path, and every method's highest free energy is on that same path, which needn't be the lowest by the other methods. These calculations missed their check against measurements. ωB97M-V's barriers are 13 kJ/mol (17%) off on average for molecules in water, and order 49 of 53 clearly different pairs rightly, but its differences are about as far off as the measured ones are large. Against films' etch rates it's 27 kJ/mol (30%) off for Si, Ge and their compounds, and 44 (54%) too low for metals' oxides. It orders only 24 of 35 clear pairs of films rightly, and wrongly makes nitride faster than silica in dilute HF, and Ge slower than Si in H₂O₂.", "A metal starts with at most four neighbours here, fewer than it has in many solids, and so may react far more easily than its film. Its levels include its uptake of water, which is taken to be fast, so they aren't like for like with a nonmetal's. It can take up only the case's own few waters, which it shares with any second metal, so it may still have too few.", "The products' complex is the lowest oxidised form that was found, which may lie further steps beyond the last saddle."], "members": [{"member": "Ga(OH)₂(H₂O)–PH₂", "ωB97M-V": 0.5, "PBE0-D3(BJ)": -4.0, "r²SCAN-D4": 2.9, "LC-ωPBE-D3(BJ)": -6.4, "ωB97M-V in C-PCM": -10.1}, {"member": "In(OH)₂(H₂O)–PH₂", "ωB97M-V": -3.3, "PBE0-D3(BJ)": -0.2, "r²SCAN-D4": 1.6, "LC-ωPBE-D3(BJ)": -8.0, "ωB97M-V in C-PCM": -16.5}], "agreement": {"margin": 4.0, "all methods": {"on_each_member's_sign": {"agree": 0, "disagree": 0, "too_close_to_tell": 2}, "on_each_pair's_order": {"agree": 0, "disagree": 0, "too_close_to_tell": 1}}, "PBE0-D3(BJ) against ωB97M-V": {"on_each_member's_sign": {"agree": 0, "disagree": 0, "too_close_to_tell": 2}, "on_each_pair's_order": {"agree": 0, "disagree": 0, "too_close_to_tell": 1}, "mean_difference": -0.7, "mean_absolute_difference_as_percent_of_the_mean_size": null, "mean_absolute_difference_in_changes_between_members_as_percent_of_their_mean_size": null}, "r²SCAN-D4 against ωB97M-V": {"on_each_member's_sign": {"agree": 0, "disagree": 0, "too_close_to_tell": 2}, "on_each_pair's_order": {"agree": 0, "disagree": 0, "too_close_to_tell": 1}, "mean_difference": 3.65, "mean_absolute_difference_as_percent_of_the_mean_size": null, "mean_absolute_difference_in_changes_between_members_as_percent_of_their_mean_size": null}, "LC-ωPBE-D3(BJ) against ωB97M-V": {"on_each_member's_sign": {"agree": 0, "disagree": 0, "too_close_to_tell": 2}, "on_each_pair's_order": {"agree": 0, "disagree": 0, "too_close_to_tell": 1}, "mean_difference": -5.8, "mean_absolute_difference_as_percent_of_the_mean_size": null, "mean_absolute_difference_in_changes_between_members_as_percent_of_their_mean_size": null}, "ωB97M-V in C-PCM against ωB97M-V": {"on_each_member's_sign": {"agree": 0, "disagree": 0, "too_close_to_tell": 2}, "on_each_pair's_order": {"agree": 0, "disagree": 0, "too_close_to_tell": 1}, "mean_difference": -11.9, "mean_absolute_difference_as_percent_of_the_mean_size": null, "mean_absolute_difference_in_changes_between_members_as_percent_of_their_mean_size": null}}}, {"quantity": "the free energy of the whole reaction with the neutral reagent, between separate molecules with no explicit water at 25 °C, in kJ/mol", "methods_and_checks": ["Each cluster is a free molecule, whose name gives the bond that breaks after a dash, or as atoms 1 and 2 of its SMILES, and one step's rate isn't a film's etch rate. The functionals' values are def2-TZVPD single points by PySCF 2.15.1, in SMD water unless another continuum is named, on B3LYP-D4's structures, which a learned potential proposed, and with B3LYP-D4's vibrations. Any CCSD(T) is Psi4 1.11's DLPNO, with MP2's correction to the basis limit and ωB97M-V's solvation. The separate reactants are the cluster alone, and the etchant with its waters, each at 1 mol/L but for water, which is pure.", "Against eight measured equilibria, ωB97M-V's net reactions are 28 kJ/mol (109%) too favourable for the four in which HF replaces a borate's OH, and 6 (47%) off on average for the rest."], "members": [{"member": "Ga(OH)₂(H₂O)–PH₂", "ωB97M-V": -270.4, "PBE0-D3(BJ)": -262.8, "r²SCAN-D4": -268.2, "LC-ωPBE-D3(BJ)": -271.1, "CCSD(T)": -267.2, "ωB97M-V in C-PCM": -268.5}, {"member": "In(OH)₂(H₂O)–PH₂", "ωB97M-V": -253.8, "PBE0-D3(BJ)": -245.5, "r²SCAN-D4": -250.7, "LC-ωPBE-D3(BJ)": -257.5, "CCSD(T)": -252.8, "ωB97M-V in C-PCM": -250.0}], "agreement": {"margin": 4.0, "all methods": {"on_each_member's_sign": {"agree": 2, "disagree": 0}, "on_each_pair's_order": {"agree": 1, "disagree": 0}}, "PBE0-D3(BJ) against ωB97M-V": {"on_each_member's_sign": {"agree": 2, "disagree": 0}, "on_each_pair's_order": {"agree": 1, "disagree": 0}, "mean_difference": 7.95, "mean_absolute_difference_as_percent_of_the_mean_size": 3.0, "mean_absolute_difference_in_changes_between_members_as_percent_of_their_mean_size": 4.2}, "r²SCAN-D4 against ωB97M-V": {"on_each_member's_sign": {"agree": 2, "disagree": 0}, "on_each_pair's_order": {"agree": 1, "disagree": 0}, "mean_difference": 2.65, "mean_absolute_difference_as_percent_of_the_mean_size": 1.0, "mean_absolute_difference_in_changes_between_members_as_percent_of_their_mean_size": 5.4}, "LC-ωPBE-D3(BJ) against ωB97M-V": {"on_each_member's_sign": {"agree": 2, "disagree": 0}, "on_each_pair's_order": {"agree": 1, "disagree": 0}, "mean_difference": -2.2, "mean_absolute_difference_as_percent_of_the_mean_size": 0.8, "mean_absolute_difference_in_changes_between_members_as_percent_of_their_mean_size": 18.1}, "CCSD(T) against ωB97M-V": {"on_each_member's_sign": {"agree": 2, "disagree": 0}, "on_each_pair's_order": {"agree": 1, "disagree": 0}, "mean_difference": 2.1, "mean_absolute_difference_as_percent_of_the_mean_size": 0.8, "mean_absolute_difference_in_changes_between_members_as_percent_of_their_mean_size": 13.3}, "ωB97M-V in C-PCM against ωB97M-V": {"on_each_member's_sign": {"agree": 2, "disagree": 0}, "on_each_pair's_order": {"agree": 1, "disagree": 0}, "mean_difference": 2.85, "mean_absolute_difference_as_percent_of_the_mean_size": 1.1, "mean_absolute_difference_in_changes_between_members_as_percent_of_their_mean_size": 11.4}}}]}